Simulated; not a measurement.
{"formula": "LiF", "space_group": "Fm-3m", "property": "the electronic permittivity and Born charges in a chosen functional, on the same structure", "method": {"name": "the electrons' response, starting from the crystal as relaxed in r²SCAN", "program": "our DFT code", "settings": {"functional": "pbesol"}, "run_in": "PBEsol", "as_run": ["Our DFT code calculated the response to a field by perturbation theory in PBEsol, on the structure from r²SCAN."], "by_quantity": ["birefringence: PBEsol, on the structure from r²SCAN, of the electrons alone, at long wavelengths; in size", "electronic permittivity: PBEsol, on the structure from r²SCAN", "refractive index: PBEsol, on the structure from r²SCAN, of the electrons alone, at long wavelengths"], "in_general": "Perturbation theory in the chosen functional, with no U, gives the electrons' response to a uniform field, with local fields and exchange and correlation. The structure and magnetic order stay the ground state's, so a difference between functionals is the electrons' alone. Against about 20 crystals' measurements, the mean permittivity in PBEsol was typically 10% high, in r²SCAN 4% high and in HSE06 2% off, more at narrow gaps. Our DFT code, or in a repeat VASP, gives the permittivity and the Born charges, and our own scripts impose the crystal's symmetry and the charges' sum rule, and take square roots for the indices."}, "notes": ["Our DFT code calculated the response to a field by perturbation theory in PBEsol, on the structure from r²SCAN."], "structure": {"cell": {"a": 3.99}, "sites": [["Li", "4a", 0, 0, 0], ["F", "4b", 0.5, 0.5, 0.5]], "relaxed_in": "r²SCAN", "starting_structure": "a measured one from the Crystallography Open Database"}, "values": {"electronic_permittivity_in_PBEsol": 2.09, "refractive_index_in_PBEsol": 1.447, "birefringence_in_PBEsol": 0}, "notes_on_the_results": {"notes": ["Electronic permittivity ε∞, with the ions held: 2.09. Well below the gap and above the vibrations, the mean gives a refractive index of 1.447.", "Born charges in e, as means over directions: Li +1.05, F −1.05."]}, "run_times": {"this_calculation": ["Our DFT code, PBEsol single point (2 atoms, 8×8×8 k-mesh): 1 s on 4 vCPUs (Intel Xeon).", "Our DFT code, PBEsol DFPT permittivity and Born charges with their ground state (2 atoms, 8×8×8 k-mesh): 2 s on 4 vCPUs (Intel Xeon).", "Together these used 12 vCPU-seconds."]}}